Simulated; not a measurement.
{"formula": "Ni9CuAl2", "space_group": "P4/mmm", "property": "Bader charges", "method": {"name": "r²SCAN, with Bader's analysis of the density", "program": "our DFT code", "known_error": "In our tests on over 100 crystals, our DFT code's and VASP's mean charges of an element differed by 0.01 e in the median, and by about 0.3 e at most, in perchlorates, where our DFT code's match a calculation with all the electrons."}, "notes": ["Sites are numbered by element in the order of the structure's list, and are given only where an element's atoms differ by 0.05 e or more.", "A Bader charge is not an oxidation state: in a salt it's usually smaller, and in an alloy it also counts how the atoms share the space.", "Our own script averages the atoms' charges, and gives any maximum of the density on a bond between two like atoms of a non-metal or metalloid to those atoms.", "Electrons between the atoms, as in an electride, count as an atom's unless the density has a maximum there.", "The remaining notes are on the crystal's structure and ground state.", "r²SCAN can give a metal moments that are too large, or that the real one lacks, and can choose the wrong order."], "structure": {"cell": {"a": 3.518, "c": 10.555}, "sites": [["Ni", "1a", 0, 0, 0], ["Ni", "2e", 0, 0.5, 0.5], ["Ni", "2g", 0, 0, 0.3328], ["Ni", "4i", 0, 0.5, 0.165], ["Cu", "1c", 0.5, 0.5, 0], ["Al", "2h", 0.5, 0.5, 0.3318]], "relaxed_in": "r²SCAN", "starting_structure": "a calculated one from the Alexandria database"}, "values": {"mean_charges_e": {"Ni": -0.46, "Cu": 0.04, "Al": 2.06}, "charges_of_unlike_sites_e": {"Ni1": -0.04, "Ni2": -0.67, "Ni3": -0.67, "Ni4": -0.36}, "mean_basin_volumes_Å3": {"Ni": 12.3, "Cu": 10.5, "Al": 4.9}}, "ground_state": {"method": "r²SCAN", "program": "our DFT code", "energy_above_hull_meV_per_atom": 26, "magnetic_order": "ferromagnetic"}, "run_times": {"this_property": ["Our DFT code, r²SCAN single point with Bader charges (12 atoms, 784 k-points, spin-polarised): 40 s on 16 vCPUs (AMD EPYC)."]}}